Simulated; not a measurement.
{"formula": "B17H17S2", "space_group": "P-1", "property": "spin–orbit splittings at the band edges", "method": {"name": "r²SCAN with spin–orbit coupling", "program": "dft", "known_error": "In our tests on 11 semiconductors with no atom heavier than tellurium, r²SCAN's split-off energies were typically 5% under the measured ones (in Carrier and Wei, arXiv:cond-mat/0403409), while its gaps are usually too narrow, and its spin splittings have had only one test against measurement (Sakano et al., arXiv:1205.3005)."}, "notes": ["The bands, and so the gap, were made self-consistent with spin–orbit coupling, with no atom moved.", "The crystal has an inversion, which with time reversal keeps every level twofold, so no band's spins are split.", "Coordinates of k are in the reciprocal axes of the conventional cell.", "The remaining notes are on the crystal's structure and ground state.", "In a crystal of molecules, the gap in r²SCAN+rVV10 was typically 35 to 45% narrower than by G₀W₀ in our tests."], "structure": {"cell": {"a": 6.849, "b": 9.621, "c": 11.479, "alpha": 100.58, "beta": 97.32, "gamma": 110.26}, "sites": [["B", "2i", 0.039, 0.1073, 0.2209], ["B", "2i", 0.0666, 0.7564, 0.8133], ["B", "2i", 0.0777, 0.2821, 0.3366], ["B", "2i", 0.1588, 0.6611, 0.6997], ["B", "2i", 0.1795, 0.0687, 0.7795], ["B", "2i", 0.2125, 0.2313, 0.728], ["B", "2i", 0.2193, 0.9509, 0.8665], ["B", "2i", 0.274, 0.0811, 0.6457], ["B", "2i", 0.2934, 0.2663, 0.8844], ["B", "2i", 0.3321, 0.6678, 0.2296], ["B", "2i", 0.3441, 0.8278, 0.8023], ["B", "2i", 0.3611, 0.8142, 0.6538], ["B", "2i", 0.3895, 0.0049, 0.7568], ["B", "2i", 0.4188, 0.6784, 0.082], ["B", "2i", 0.4381, 0.2738, 0.659], ["B", "2i", 0.4442, 0.8603, 0.3314], ["B", "2i", 0.4583, 0.3859, 0.8067], ["H", "2i", 0.0086, 0.6881, 0.8868], ["H", "2i", 0.0597, 0.2561, 0.6935], ["H", "2i", 0.077, 0.133, 0.3365], ["H", "2i", 0.1538, 0.5366, 0.6978], ["H", "2i", 0.19, 0.1063, 0.181], ["H", "2i", 0.1744, 0.0047, 0.5486], ["H", "2i", 0.1575, 0.5862, 0.2292], ["H", "2i", 0.2011, 0.312, 0.9533], ["H", "2i", 0.2528, 0.3756, 0.3722], ["H", "2i", 0.2608, 1.0003, 0.9731], ["H", "2i", 0.2973, 0.6001, -0.0086], ["H", "2i", 0.3473, 0.9034, 0.3978], ["H", "2i", 0.4155, 0.2208, 0.9493], ["H", "2i", 0.4468, 0.3262, 0.573], ["H", "2i", 0.4872, 0.8247, 0.8706], ["H", "2i", 0.4851, 0.517, 0.8195], ["H", "2i", 0.511, 0.8089, 0.615], ["S", "2i", 0.0995, 0.712, 0.5475], ["S", "2i", 0.325, 0.8411, 0.1583]], "relaxed_in": "r²SCAN+rVV10", "starting_structure": "a measured one from the Crystallography Open Database"}, "values": {"r²SCAN_gap_without_the_coupling_eV": 3.26, "r²SCAN_gap_with_the_coupling_eV": 3.26, "valence_top_at": "zone-boundary point k = (0, 0.5, 0)", "conduction_bottom_at": "zone-boundary point k = (0, 0.5, 0)", "valence_spin_splitting_meV": 0, "valence_spin_splitting_coefficient_α_eV_Å": 0, "conduction_spin_splitting_meV": 0, "conduction_spin_splitting_coefficient_α_eV_Å": 0}, "ground_state": {"method": "r²SCAN+rVV10", "program": "dft", "energy_above_hull_meV_per_atom": 43, "magnetic_order": "none"}, "notes_on_the_results": {"notes": ["Without the coupling, neither edge is a threefold level that lies clear of the other bands, so no split-off energy is given."]}, "run_times": {"this_property": ["r²SCAN single point, 2 runs (72 atoms): 11 s (18 k-points) and 19 s (72 k-points) on 16 vCPUs.", "r²SCAN single point with band energies, 2 runs (72 atoms, 18 k-points): 11 s (bands at 38 k-points) and 19 s (bands at 94 k-points) on 16 vCPUs (AMD EPYC).", "r²SCAN+SOC single point with band energies (72 atoms, 18 k-points, with a search for the band edges over many further k-points): 18 s on 16 vCPUs (AMD EPYC).", "Together these used 21 vCPU-minutes."]}}